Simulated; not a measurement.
{"material": "amorphous Y₀.₆Be₀.₄O₁.₃ on 4H-SiC", "family": "amorphous insulators on GaN and silicon carbide", "design": {"channel": "4H-SiC", "host": "Y", "guest": "Be", "share": 0.4, "nitrogen": 0}, "what": "one cell of amorphous Y₀.₆Be₀.₄O₁.₃", "formula": "Be20Y30O65", "method": "Quenched from the melt with the learned potential PET-MAD, which also gave the vibrations, and relaxed with its cell in r²SCAN (our DFT code). The gap with vibrations is from one snapshot, so its difference from the gap at rest is noisy. A gap is at Γ. It passes over one filled level for every 20 anions, and up to as many empty ones that are spread over fewer than ten atoms. The optical permittivity is from r²SCAN in VASP.", "check_against_measurements": {"summary": "Barriers for holes were compared with 18 photoemission values from three groups, mostly of simple oxides on GaN. A change of insulator within one group's values was 0.63 eV off, against 1.03 eV for predicting no change, but among the metal oxides alone it was hardly better than predicting no change. Barriers for electrons failed the same check (1.6 eV off, no better than no change), and oxynitrides, the interface's own dipole and the other properties are unchecked.", "properties": {"barrier for holes": {"bar": "missed, with an error in a change of 0.63 eV, where 0.5 was allowed and predicting no change gives 1.03", "least_change_taken_as_resolved": "0.65 eV"}}, "failed": {"barrier for electrons": "an error in a change of 1.63 eV, against a bar of 0.50 and 1.60 for predicting no change"}}, "known_limit": "Against 12 measured cases on GaN and SiC, ten of this method's conduction edges were within about 0.8 eV, as often high as low. MgO's was about 3 eV too low, and that of an oxide of Al and Ti 1.5 eV too high. So a change in the barrier for electrons between insulators was no better than predicting none.", "caveats": ["By our own rule, a cell is partly crystallised if its cations' strongest Bragg peak is over half a perfect crystal's. Glassy ones have 0.15 to 0.4 of it, and some lie between.", "The hybrid's gaps of these glasses can miss those of real films by about 2 eV either way. Silica's is 9.9 eV against a measured 8.9 (Afanas'ev and Stesmans, 2000), and MgO's barriers on GaN are 2.3 eV for holes and 0.1 for electrons, against a measured 1.2 and 2.8 (Supardan and colleagues, 2019)."], "quench_ps": 14.4, "partly_crystallised": false, "density_g_cm3": 4.388, "optical_permittivity_zz": 3.503, "gap_ev": {"r2scan": 4.335, "hse06": 5.377, "dielectric_dependent_pbe0": 6.442, "dielectric_dependent_pbe0_with_vibrations": 6.054}, "cations": {"Be": {"anions_around": 3.35, "median_bond_angstrom": 1.588}, "Y": {"anions_around": 6.533, "median_bond_angstrom": 2.318}}, "largest_force_left_ev_angstrom": 0.021, "structure_from_learned_potential": {"lattice_angstrom": [[11.381, 0.0, 0.0], [0.0, 11.381, 0.0], [0.0, 0.0, 11.381]], "sites_fractional": [["O", 0.5, 0.9352, 0.8456], ["Y", 0.5428, 0.8801, 0.2111], ["Y", 0.4158, 0.0674, 0.9673], ["O", 0.6579, 0.2309, 0.2639], ["Y", 0.7253, 0.1045, 0.431], ["O", 0.3653, 0.7866, 0.2438], ["Y", 0.8814, 0.8605, 0.2287], ["Be", 0.3103, 0.7474, 0.119], ["O", 0.2856, 0.276, 0.6574], ["O", 0.1318, 0.0525, 0.0936], ["O", 0.6223, 0.9754, 0.5693], ["O", 0.9561, 0.4672, 0.2373], ["O", 0.7016, 0.8104, 0.2792], ["O", 0.5695, 0.4973, 0.9492], ["O", 0.71, 0.7588, 0.5673], ["Y", 0.7128, 0.6642, 0.4011], ["Y", 0.4724, 0.2128, 0.3053], ["O", 0.9028, 0.2287, 0.136], ["O", 0.0963, 0.1474, 0.6853], ["Y", 0.9771, 0.1366, 0.2867], ["Y", 0.2135, 0.2456, 0.113], ["Be", 0.3029, 0.0345, 0.4467], ["Y", 0.6958, 0.94, 0.9372], ["Y", 0.3546, 0.7108, 0.425], ["Be", 0.4003, 0.3386, 0.8473], ["O", 0.6579, 0.1508, 0.7198], ["Be", 0.517, 0.5124, 0.8156], ["Be", 0.8993, 0.6, 0.2438], ["Be", 0.0573, 0.6669, 0.0902], ["Y", 0.4197, 0.4449, 0.0898], ["O", 0.8694, 0.2487, 0.4007], ["O", 0.0104, 0.7869, 0.5378], ["O", 0.0305, 0.9856, 0.8485], ["O", 0.0875, 0.5413, 0.0448], ["O", 0.8674, 0.5616, 0.9209], ["Be", 0.5454, 0.503, 0.3614], ["O", 0.4739, 0.7975, 0.598], ["O", 0.3469, 0.8839, 0.0479], ["O", 0.7443, 0.4067, 0.0697], ["Y", 0.142, 0.3139, 0.7964], ["O", 0.8073, 0.0371, 0.2765], ["Be", 0.1812, 0.2134, 0.5848], ["O", 0.1669, 0.506, 0.7485], ["O", 0.5236, 0.6336, 0.3862], ["Be", 0.5141, 0.0079, 0.49], ["O", 0.9148, 0.6765, 0.3606], ["O", 0.324, 0.3075, 0.3994], ["O", 0.6283, 0.7746, 0.0261], ["Y", 0.7305, 0.1333, 0.1243], ["Be", 0.9487, 0.6518, 0.8536], ["Be", 0.3406, 0.4242, 0.318], ["Be", 0.6761, 0.3575, 0.5085], ["O", 0.2899, 0.7627, 0.8254], ["O", 0.9571, 0.3453, 0.7619], ["O", 0.404, 0.0542, 0.5511], ["Y", 0.7378, 0.6183, 0.0552], ["O", 0.5453, 0.0192, 0.3594], ["Be", 0.1291, 0.0295, 0.7598], ["Y", 0.079, 0.9642, 0.5097], ["O", 0.3159, 0.6441, 0.61], ["O", 0.1297, 0.2484, 0.2874], ["Y", 0.9498, 0.4092, 0.0389], ["Y", 0.1106, 0.4371, 0.3504], ["O", 0.1922, 0.123, 0.4794], ["O", 0.3127, 0.0906, 0.3074], ["Y", 0.3514, 0.9263, 0.7028], ["Be", 0.005, 0.6745, 0.4607], ["O", 0.0397, 0.9492, 0.312], ["O", 0.3054, 0.393, 0.9315], ["O", 0.1022, 0.3306, 0.5331], ["O", 0.0771, 0.2736, 0.974], ["O", 0.4582, 0.4133, 0.7451], ["Y", 0.9355, 0.2435, 0.5906], ["O", 0.5909, 0.25, 0.4954], ["Be", 0.6714, 0.4028, 0.9557], ["O", 0.5063, 0.639, 0.7721], ["Y", 0.777, 0.3802, 0.2723], ["O", 0.7799, 0.3674, 0.5923], ["O", 0.2603, 0.419, 0.1978], ["Y", 0.9663, 0.1005, 0.9771], ["O", 0.851, 0.9574, 0.059], ["O", 0.9255, 0.688, 0.1304], ["O", 0.6636, 0.4595, 0.418], ["Y", 0.858, 0.836, 0.6481], ["O", 0.0664, 0.713, 0.877], ["Y", 0.2188, 0.5812, 0.9193], ["O", 0.8932, 0.0395, 0.5408], ["O", 0.7658, 0.1354, 0.9286], ["Be", 0.7115, 0.212, 0.8291], ["O", 0.3642, 0.6356, 0.0471], ["Y", 0.462, 0.7573, 0.9229], ["O", 0.4056, 0.2292, 0.1102], ["O", 0.5778, 0.0194, 0.0797], ["O", 0.4784, 0.4251, 0.2749], ["O", 0.2888, 0.5294, 0.3941], ["O", 0.1618, 0.7604, 0.1102], ["Y", 0.2183, 0.9317, 0.2328], ["Be", 0.6727, 0.0231, 0.6908], ["Y", 0.4817, 0.2291, 0.6583], ["Be", 0.2347, 0.2023, 0.3703], ["O", 0.2591, 0.0315, 0.8417], ["Be", 0.4337, 0.683, 0.6667], ["O", 0.4463, 0.2131, 0.8505], ["O", 0.089, 0.5787, 0.5021], ["Y", 0.1263, 0.6963, 0.6759], ["O", 0.2593, 0.8992, 0.4342], ["O", 0.1605, 0.9083, 0.6763], ["Y", 0.825, 0.4708, 0.741], ["Y", 0.2609, 0.4563, 0.5798], ["Be", 0.6032, 0.8359, 0.5866], ["O", 0.7565, 0.5723, 0.2342], ["O", 0.7097, 0.3485, 0.8415], ["Y", 0.1664, 0.8785, 0.9388], ["O", 0.7427, 0.9305, 0.7583], ["O", 0.9117, 0.6626, 0.7231]]}, "structure_after_r2scan": {"lattice_angstrom": [[11.497, -0.122, -0.402], [-0.122, 11.125, -0.022], [-0.402, -0.022, 11.518]], "sites_fractional": [["O", 0.4928, 0.9339, 0.8467], ["Y", 0.5364, 0.8895, 0.2062], ["Y", 0.4163, 0.0765, 0.9657], ["O", 0.6521, 0.2326, 0.2616], ["Y", 0.7236, 0.105, 0.4173], ["O", 0.3632, 0.7921, 0.25], ["Y", 0.8708, 0.8627, 0.2214], ["Be", 0.3156, 0.75, 0.1216], ["O", 0.2878, 0.2723, 0.6704], ["O", 0.1373, 0.034, 0.0831], ["O", 0.6318, 0.9782, 0.558], ["O", 0.9521, 0.4705, 0.2367], ["O", 0.696, 0.8236, 0.2836], ["O", 0.5685, 0.4948, 0.9503], ["O", 0.7198, 0.7598, 0.5686], ["Y", 0.7176, 0.6747, 0.3989], ["Y", 0.4695, 0.2153, 0.3112], ["O", 0.9178, 0.2171, 0.1335], ["O", 0.0959, 0.1459, 0.6806], ["Y", 0.9705, 0.141, 0.3031], ["Y", 0.2066, 0.2288, 0.1282], ["Be", 0.2999, 0.0332, 0.4511], ["Y", 0.6873, 0.943, 0.9312], ["Y", 0.3612, 0.7146, 0.4286], ["Be", 0.397, 0.3402, 0.8342], ["O", 0.649, 0.1457, 0.7206], ["Be", 0.5177, 0.5165, 0.8162], ["Be", 0.8997, 0.6055, 0.2395], ["Be", 0.0579, 0.666, 0.0909], ["Y", 0.4155, 0.4349, 0.0922], ["O", 0.8658, 0.2661, 0.3957], ["O", 0.9964, 0.7853, 0.549], ["O", 0.0284, 0.9817, 0.8379], ["O", 0.0857, 0.5386, 0.0458], ["O", 0.8664, 0.5529, 0.9243], ["Be", 0.547, 0.5085, 0.3657], ["O", 0.485, 0.8019, 0.5988], ["O", 0.3601, 0.8805, 0.0503], ["O", 0.7397, 0.3835, 0.0695], ["Y", 0.1431, 0.3078, 0.8037], ["O", 0.8022, 0.0447, 0.2648], ["Be", 0.1823, 0.212, 0.5898], ["O", 0.1706, 0.5048, 0.7476], ["O", 0.5276, 0.6404, 0.3912], ["Be", 0.516, 0.0098, 0.4879], ["O", 0.9134, 0.6832, 0.3562], ["O", 0.3294, 0.3088, 0.409], ["O", 0.633, 0.7742, 0.0235], ["Y", 0.7311, 0.1529, 0.1157], ["Be", 0.9492, 0.6402, 0.8575], ["Be", 0.3399, 0.4261, 0.3217], ["Be", 0.6752, 0.3568, 0.5031], ["O", 0.2846, 0.7567, 0.8303], ["O", 0.959, 0.3408, 0.7629], ["O", 0.4103, 0.0531, 0.5509], ["Y", 0.7358, 0.6144, 0.0445], ["O", 0.5356, 0.0215, 0.3567], ["Be", 0.13, 0.0271, 0.7568], ["Y", 0.0752, 0.9606, 0.5078], ["O", 0.3207, 0.654, 0.6142], ["O", 0.127, 0.2498, 0.295], ["Y", 0.9509, 0.4006, 0.0446], ["Y", 0.1107, 0.4424, 0.3552], ["O", 0.1958, 0.1213, 0.485], ["O", 0.3018, 0.0933, 0.3104], ["Y", 0.352, 0.9246, 0.7025], ["Be", 0.0006, 0.679, 0.4619], ["O", 0.0342, 0.9486, 0.3094], ["O", 0.3097, 0.3932, 0.921], ["O", 0.1096, 0.3329, 0.5326], ["O", 0.0801, 0.2684, 0.9778], ["O", 0.4525, 0.4221, 0.7354], ["Y", 0.9409, 0.2509, 0.5846], ["O", 0.5854, 0.2503, 0.4898], ["Be", 0.6633, 0.3941, 0.9536], ["O", 0.5135, 0.647, 0.7776], ["Y", 0.7708, 0.3905, 0.2736], ["O", 0.7778, 0.356, 0.592], ["O", 0.2625, 0.4121, 0.1976], ["Y", 0.9642, 0.089, 0.9759], ["O", 0.85, 0.9498, 0.0501], ["O", 0.9305, 0.6899, 0.1296], ["O", 0.6692, 0.4656, 0.4174], ["Y", 0.8673, 0.8263, 0.6739], ["O", 0.0648, 0.7105, 0.8752], ["Y", 0.2147, 0.5796, 0.9267], ["O", 0.9037, 0.0591, 0.5128], ["O", 0.7687, 0.1371, 0.9252], ["Be", 0.707, 0.2106, 0.8273], ["O", 0.3661, 0.633, 0.0542], ["Y", 0.4583, 0.7542, 0.929], ["O", 0.3971, 0.2232, 0.1112], ["O", 0.5826, 0.0263, 0.0731], ["O", 0.4752, 0.4272, 0.2808], ["O", 0.289, 0.5307, 0.3986], ["O", 0.1677, 0.7589, 0.1066], ["Y", 0.2088, 0.9241, 0.2381], ["Be", 0.6751, 0.0216, 0.6831], ["Y", 0.4846, 0.2316, 0.6543], ["Be", 0.2346, 0.2045, 0.379], ["O", 0.2585, 0.0347, 0.8405], ["Be", 0.4452, 0.688, 0.6669], ["O", 0.4598, 0.2205, 0.8505], ["O", 0.091, 0.5858, 0.4991], ["Y", 0.1334, 0.6921, 0.677], ["O", 0.254, 0.8954, 0.4391], ["O", 0.1623, 0.9068, 0.6749], ["Y", 0.8203, 0.4604, 0.7433], ["Y", 0.2717, 0.4563, 0.5907], ["Be", 0.615, 0.837, 0.5868], ["O", 0.7528, 0.582, 0.2246], ["O", 0.6994, 0.3486, 0.8382], ["Y", 0.1696, 0.8802, 0.939], ["O", 0.7381, 0.9257, 0.7556], ["O", 0.9037, 0.6456, 0.7281]]}, "run_times": ["r²SCAN and HSE06 on the channel's crystal in our DFT code (8 atoms): 8 s on 16 vCPUs (Intel Xeon).", "melt, quench and vibrations of the glass with PET-MAD, 6 runs (115 atoms): 3,031 to 3,134 s each on 4 vCPUs (AMD EPYC).", "r²SCAN relaxation of the glass in our DFT code, 6 runs (115 atoms): 94 to 575 s each on 16 vCPUs (AMD EPYC, Intel Xeon).", "levels of the glass in our DFT code, once with HSE06 and twice with dielectric-dependent PBE0, 6 runs (115 atoms): 187 to 398 s each on 16 vCPUs (AMD EPYC, Intel Xeon).", "melt and quench of the insulator on the channel with PET-MAD, 10 runs (288 atoms): 1,292 to 1,453 s each on 16 vCPUs (AMD EPYC).", "r²SCAN relaxation of the stack in our DFT code, 10 runs (384 atoms): 133 to 909 s each on 16 vCPUs (AMD EPYC, Intel Xeon)."]}